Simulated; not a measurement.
{"formula": "CoPd2Al3", "space_group": "P4/mmm", "property": "plasma frequency and Fermi velocity", "method": {"name": "r²SCAN", "program": "The DFT code and BoltzTraP2 26.3.1", "known_error": "In our tests on 28 metals, its plasma frequencies missed the measured ones by 13% in the median and were mostly too high, most of all in the magnets Fe and FeSn, at 1.7 and 2.6 times the measured."}, "notes": ["BoltzTraP2 interpolated the bands from 364 irreducible k-points. The sums over the Fermi surface are at 300 K, without spin–orbit coupling. The plasma frequency is Drude's, unscreened. All electrons are taken to have one mean free path λ, which isn't calculated. Correlations that make electrons heavier are left out.", "These are the figures of the magnetic order that is given, and can change much with that order.", "The remaining notes are on the crystal's structure and ground state.", "r²SCAN puts the magnetic metals Cr, Fe and Co too low in energy beside many of their compounds, so one that has been made can seem unstable, most of all where that element is among its competing phases.", "r²SCAN can give a metal moments that are too large, or that the real one lacks, and can choose the wrong order."], "values": {"plasma_frequency_eV": 5.68, "rms_fermi_velocity_1e5_m_per_s": 7.16, "resistivity_times_mean_free_path_1e-16_ohm_m2": 11.7, "lowest_plasma_frequency_eV": 3.23, "highest_plasma_frequency_eV": 6.57, "resistivity_times_mean_free_path_along_best_axis_1e-16_ohm_m2": 8.96, "resistivity_times_mean_free_path_along_worst_axis_1e-16_ohm_m2": 30.5}, "structure": {"cell": {"a": 2.988, "c": 8.959}, "sites": [["Co", "1a", 0, 0, 0], ["Pd", "2g", 0, 0, 0.3292], ["Al", "1d", 0.5, 0.5, 0.5], ["Al", "2h", 0.5, 0.5, 0.1497]], "relaxed_in": "r²SCAN", "starting_structure": "a calculated one from the Alexandria database"}, "ground_state": {"method": "r²SCAN", "program": "dft", "energy_above_hull_meV_per_atom": 40, "magnetic_order": "antiferromagnetic"}, "notes_on_the_results": {"notes": ["The plasma frequency is 6.57 eV in the ab plane and 3.23 along c, with a root mean square of 5.68. On their own k-mesh, these sums have 0.32 states per eV and atom at the Fermi level.", "The resistivity times λ is 8.96 × 10⁻¹⁶ Ω m² in the ab plane and 30.5 along c, with a harmonic mean of 11.7."]}, "run_times": {"this_property": ["r²SCAN single point with band energies, 5 runs (12 atoms, 576 k-points, spin-polarised): from 9 s (bands at 63 k-points) to 27 s (bands at 320 k-points) on 16 vCPUs (AMD EPYC), summing to 98 s.", "BoltzTraP2, band interpolation and Boltzmann transport, 3 runs (12 atoms): from 14 s (16 bands, 63 irreducible k-points) to 15 s (18 bands, 155 irreducible k-points) on 4 vCPUs (Intel Xeon), summing to 43 s.", "Together these used 29 vCPU-minutes."]}}